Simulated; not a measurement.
{"formula": "ScAl3C3", "space_group": "P6_3/mmc", "property": "point defect", "of": {"defect": "Sc vacancy"}, "method": {"name": "r²SCAN supercell at one k-point, searched from several starting structures in PBEsol, corrected for its size, and set against HSE06's band edges", "program": "VASP 6.6.1, with our DFT code for the band edges and the permittivity, and pydefect 0.10.1 for the correction", "known_error": "This sort of defect wasn't checked systematically, but donors' levels deeper than 0.1 eV were 0.4 eV from measured ones on average, and anion vacancies' 0.6 eV; formation energies were 0.5 eV off for Schottky and Frenkel pairs, nearly all in halides, and a like calculation of neutral oxygen vacancies was 0.8 eV off."}, "notes": ["Charges from +1 to −3 were calculated, in a supercell of 126 atoms whose images lie 10.0 Å apart. There, at one mean-value k-point, away from Γ, VASP relaxed 18 defect structures with PBEsol, and then, with r²SCAN, the best at each charge that the defect held. A relaxation stops, often at its first step in the second functional, once it is predicted to gain under 4 meV more in the first or 8 meV in the second, and that gain is counted. One that runs out of steps may have up to 50 meV left. The size correction (after Kumagai and Oba) uses a static permittivity of 22 to over 200 by axis.", "At a charge of −1 or above, the vacancy's holes can bond the anions around it in many ways. So further starting structures brought those anions together, or moved one towards the empty site. The most promising new structures, if any, were also relaxed in r²SCAN, and count where it finds them clearly lower. A still lower one isn't ruled out.", "The remaining notes are on the crystal's structure and ground state.", "In an intermetallic compound, boride, carbide or silicide of a transition metal, the gap in r²SCAN can be too wide as well as too narrow."], "caution": "Some of these results are doubtful; see the notes after them.", "values": {"host_band_gap_eV": 0.74, "stable_charges": [0, -1, -2, -3], "transition_levels": [{"charges": "0/-1", "above_valence_band_eV": 0.0, "below_conduction_band_eV": 0.74, "kind": "shallow acceptor"}, {"charges": "-1/-2", "above_valence_band_eV": 0.01, "below_conduction_band_eV": 0.74, "kind": "shallow acceptor"}, {"charges": "-2/-3", "above_valence_band_eV": 0.01, "below_conduction_band_eV": 0.73, "kind": "shallow acceptor"}], "formation_energy_with_fermi_level_at_valence_band_top_eV": {"0": 4.03, "-1": 4.03, "-2": 4.04, "-3": 4.05}, "formation_energy_with_fermi_level_in_mid_gap_eV": 2.94, "growth_for_these_energies": {"favours_the_defect": "most", "chemical_potentials_from_elements_at_0_K_eV": {"Sc": -2.28}, "in_equilibrium_with": ["elemental C", "solid Al₄C₃ from the Materials Project"]}, "opposite_growth": {"chemical_potentials_from_elements_at_0_K_eV": {"Sc": -1.03}, "in_equilibrium_with": ["solid Sc₂Al₂C₃ from our own calculations", "solid ScAl₃ from the Materials Project"], "adds_to_formation_energy_eV": 1.25}}, "structure": {"cell": {"a": 3.346, "c": 16.722}, "sites": [["Sc", "2a", 0, 0, 0], ["Al", "2c", "1/3", "2/3", 0.25], ["Al", "4f", "1/3", "2/3", 0.6295], ["C", "2d", "1/3", "2/3", 0.75], ["C", "4f", "1/3", "2/3", 0.0869]], "relaxed_in": "r²SCAN", "starting_structure": "a measured one from the Crystallography Open Database"}, "ground_state": {"method": "r²SCAN", "program": "our DFT code", "energy_above_hull_meV_per_atom": 0, "magnetic_order": "none"}, "notes_on_the_results": {"notes": ["Aligned by the mean electrostatic potential, HSE06's valence-band top lies 0.35 eV below r²SCAN's, and its conduction-band bottom 0.10 eV above r²SCAN's, whose gap is 0.29 eV with the supercell's settings. Unless it is said below, a deep level stays put while those edges move, so its depth changes by that edge's shift.", "The level (0/−1) is shallow: no deeper state of its hole was found by a search that began in PBEsol, and a hydrogen-like model with a calculated band mass of 0.34 free-electron masses binds it by under 0.01 eV. The level (−1/−2) is shallow: no deeper state of its hole was found by a search that began in PBEsol, and a hydrogen-like model with a calculated band mass of 0.34 free-electron masses binds it by under 0.01 eV. The level (−2/−3) is shallow: no deeper state of its hole was found by a search that began in PBEsol, and a hydrogen-like model with a calculated band mass of 0.34 free-electron masses binds it by roughly 0.015 eV.", "At a charge of −3, its 6 nearest C (at first 2.42 Å away) move about 0.15 Å outwards, and its 6 nearest Al (at first 2.90 Å away) move about 0.15 Å inwards.", "With the Fermi level at the valence-band top, the formation energy is 5.14 eV at a charge of +1. By these runs that charge is never stable, and in a larger cell the defect may not keep it."]}, "run_times": {"this_property": ["Our DFT code, r²SCAN single point (14 atoms, 98 k-points): 6 s on 4 vCPUs (AMD EPYC).", "Our DFT code, HSE06 single point (14 atoms, 128 k-points): 22 s on 16 vCPUs (AMD EPYC).", "Our DFT code, r²SCAN single point with band energies (14 atoms, 162 k-points, bands at 4 k-points): 6 s on 4 vCPUs (AMD EPYC).", "Our DFT code, r²SCAN DFPT Γ-point phonons, permittivity and Born charges with their ground state (14 atoms, 128 k-points, 363-point k-mesh for the density and further k-points of its own for the field's response): 25 s on 16 vCPUs (AMD EPYC).", "Our DFT code, r²SCAN DFPT Γ-point phonons with their ground state (14 atoms, 507 k-points): 32 s on 16 vCPUs (AMD EPYC).", "pydefect, finite-size charge corrections, 23 runs: 4 to 9 s each on 4 vCPUs (AMD EPYC), summing to 2.0 min.", "Its runs, timed or not, include those on the perfect crystal, and any on an element, but not those behind its hull of competing phases."]}}